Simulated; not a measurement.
{"formula": "TlAuBr3", "space_group": "Cmc2_1", "property": "band gap", "method": {"name": "HSE06, without phonons or spin–orbit coupling, but for the values that name the coupling", "program": "dft", "known_error": "In our tests HSE06 closed several narrow gaps, of up to 0.3 eV, and an optical one of 0.75 eV. A zero can also be false where the real crystal has a lower symmetry."}, "notes": ["The calculation keeps the crystal's symmetry, so it could miss a gap that needs orbitals or charges to order, or atoms to pair."], "caution": "The crystal's structure or ground state is in some doubt; see the notes after the results.", "structure": {"cell": {"a": 5.257, "b": 16.751, "c": 7.148}, "sites": [["Tl", "4a", 0, 0.1136, 0], ["Au", "4a", 0, 0.376, -0.014], ["Br", "4a", 0, 0.1099, 0.4741], ["Br", "4a", 0, 0.2841, 0.7198], ["Br", "4a", 0, 0.4607, 0.2653]], "relaxed_in": "r²SCAN+rVV10", "starting_structure": "a calculated one from the Alexandria database"}, "values": {"band_gap_eV": 0.0, "band_gap_with_spin_orbit_eV": 0.0}, "ground_state": {"method": "r²SCAN+rVV10", "program": "dft", "energy_above_hull_meV_per_atom": 28, "band_gap_eV": 0.0, "band_gap_with_spin_orbit_eV": 0.0, "magnetic_order": "none"}, "notes_on_the_results": {"notes": ["When HSE06 is made self-consistent with spin–orbit coupling, there is still no gap.", "The remaining notes are on the crystal's structure and ground state.", "The crystal's strongest bonds, judged by their lengths, formed layers before its relaxation, and now form a three-dimensional network.", "The crystal lies 28 meV per atom above another structure of this formula, one built by analogy with a form of KAuI₃, in space group P2_1/c.", "In our runs, under 1% of the halogen-rich crystals that began from a measured structure were metals without moments. So the real crystal may distort, split its valences or take moments, and have a gap, though HSE06 seldom opened one in such a metal's own structure."]}, "run_times": {"this_property": ["HSE06 single point with band energies (10 atoms, 48 k-points, bands at 4 k-points): 43 s on 16 vCPUs (Intel Xeon).", "r²SCAN+SOC single point with band energies (10 atoms, 120 k-points, with a search for the band edges over many further k-points): 79 s on 16 vCPUs (Intel Xeon).", "HSE06+SOC single point with band energies (10 atoms, 48 k-points, bands at 3 k-points): 6.1 min on 32 vCPUs (Intel Xeon).", "r²SCAN single point, 2 runs (10 atoms): 12 s (36 k-points) and 73 s (320 k-points) on 4 vCPUs (Intel Xeon).", "r²SCAN single point with band energies (10 atoms, 144 k-points, bands at 152 k-points): 13 s on 16 vCPUs (AMD EPYC).", "Together these used 3.9 vCPU-hours."]}}